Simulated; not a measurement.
{"formula": "C4H6O4", "space_group": "P2_1/c", "property": "band gap under pressure", "method": {"name": "r²SCAN+rVV10, from cells of slightly less and more volume with the shape and atoms relaxed, at 0 K", "program": "dft", "known_error": "In our tests of r²SCAN on nine mostly stiff crystals without moments, the gap's dE/d ln V was on average 1.0 eV from the measured one and its dE/dP 7 meV per GPa, though a soft crystal's error per GPa can be many times that."}, "notes": ["Its molecules, chains or layers are only weakly bound to one another, so the modulus, and any slope per GPa, is rough.", "The remaining notes are on the crystal's structure and ground state.", "In a crystal of molecules, the gap in r²SCAN+rVV10 was typically 35 to 45% narrower than by G₀W₀ in our tests."], "caution": "Some of these results are doubtful; see the notes after them.", "values": {"gap_slope_with_pressure_meV_per_GPa": -6.6, "gap_slope_with_log_volume_eV": 0.12, "least_direct_gap_slope_with_log_volume_eV": 0.1, "hydrostatic_bulk_modulus_GPa": 17.7}, "structure": {"cell": {"a": 5.348, "b": 8.669, "c": 4.879, "beta": 95.16}, "sites": [["C", "4e", 0.0847, 0.0674, 0.4751], ["C", "4e", 0.2634, 0.0338, 0.264], ["H", "4e", 0.0248, 0.6691, 0.0959], ["H", "4e", 0.1941, 0.1042, 0.6635], ["H", "4e", 0.4503, 0.618, 0.3973], ["O", "4e", 0.2492, 0.5809, 0.6151], ["O", "4e", 0.4367, 0.1407, 0.2526]], "relaxed_in": "r²SCAN+rVV10", "starting_structure": "a measured one from the Crystallography Open Database"}, "ground_state": {"method": "r²SCAN+rVV10", "program": "dft", "energy_above_hull_meV_per_atom": 96, "band_gap_eV": 5.7, "magnetic_order": "none"}, "notes_on_the_results": {"notes": ["With 2% less and more volume (steps of 0.02 in ln V), and the shape and atoms relaxed, the pressure changes by +0.39 and −0.32 GPa, which is a bulk modulus of 17.7 GPa. Each 1% of volume changes a by 0.23%, b by 0.38% and c by 0.35%, and the angles too.", "The r²SCAN+rVV10 gap changes by −4 meV when squeezed and by +1 meV when stretched, so dE/d ln V is 0.12 eV and dE/dP is −6.6 meV per GPa. The two sides differ, so that slope is rough.", "The least direct gap changes by −2 meV when squeezed and by +2 meV when stretched, so its dE/d ln V is 0.10 eV and its dE/dP is −5.4 meV per GPa.", "A slope of under 1 eV in the volume is within the method's error, so even its sign is unsure.", "The remaining notes are on the crystal's structure and ground state.", "Its volume ends 7% smaller than in the measured structure from which it began. The calculation leaves out thermal and zero-point expansion.", "Learned potentials relaxed some other structures of this formula and put them higher, and DFT didn't calculate them, so one may still be lower."]}, "run_times": {"this_property": ["r²SCAN+rVV10 relaxation in a fixed cell, 9 runs (28 atoms, 168 k-points): from 12 s (1 step) to 51 s (7 steps) on 16 vCPUs (Intel Xeon), summing to 4.1 min.", "r²SCAN+rVV10 single point with band energies, 3 runs (28 atoms, bands at 71 k-points): from 11 s (40 k-points) to 15 s (48 k-points) on 16 vCPUs (Intel Xeon), summing to 40 s.", "Together these used 76 vCPU-minutes."]}}